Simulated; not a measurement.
{"formula": "C4H12N2O10P2V2", "space_group": "P2_1/c", "property": "refractive index and optical absorption", "method": {"name": "r²SCAN+U+rVV10 by independent particles, moved to HSE06's gap, without excitons, local fields, phonons or spin–orbit coupling", "program": "dft", "known_error": "We have no test on magnets, and in our tests on 54 other crystals with direct gaps over 1.2 eV, it missed the refractive index measured below the gap by 3% on average."}, "notes": ["In a magnet one shift for all transitions is crude, and those within an ion's own shell, which colour many such crystals, are missing. Local fields would lower the index and the absorption most for light polarised perpendicular to its layers. In our tests on four layered semiconductors, that index less the one within the layers was 0.2 to 0.6 too high, so a large birefringence may be half the real one, and a small one many times too small or of the wrong sign.", "The onsets share the error of HSE06's gap. In our tests on seven magnetic oxides of Ti or V, HSE06's gap was 0.9 to 2.2 eV wider than the measured one.", "Coordinates of k are in the reciprocal axes of the conventional cell.", "The remaining notes are on the crystal's structure and ground state.", "r²SCAN+U+rVV10 can choose the wrong magnetic order, or give one to a crystal that really has none.", "A U can give moments to a compound with one d electron that really has none, as it does the metal SrVO₃, and VO₂, whose ions really pair."], "caution": "Some of these results are doubtful; see the notes after them.", "structure": {"cell": {"a": 8.813, "b": 8.188, "c": 8.449, "beta": 111.23}, "sites": [["N", "4e", 0.1388, 0.0695, 0.4745], ["H", "4e", 0.0329, 0.6662, 0.2495], ["H", "4e", 0.0517, 0.7342, 0.0576], ["H", "4e", 0.129, 0.1101, 0.7144], ["H", "4e", 0.1738, 0.5196, 0.9079], ["H", "4e", 0.2252, 0.162, 0.4928], ["H", "4e", 0.2724, 0.5389, 0.2091], ["V", "4e", 0.3398, 0.0374, 0.1758], ["C", "4e", 0.0289, 0.6288, 0.1248], ["C", "4e", 0.15, 0.0065, 0.6439], ["P", "4e", 0.4424, 0.7334, 0.9795], ["O", "4e", 0.1617, 0.1093, 0.1419], ["O", "4e", 0.3215, 0.6501, 0.821], ["O", "4e", 0.3556, 0.6138, 0.5095], ["O", "4e", 0.3981, 0.2173, 0.0425], ["O", "4e", 0.4833, 0.6151, 0.1306]], "relaxed_in": "r²SCAN+U+rVV10 (U = 1 eV on V)", "starting_structure": "a measured one from the Crystallography Open Database"}, "values": {"refractive_index_at_long_wavelengths": 1.7, "electronic_permittivity": 2.9, "refractive_index_at_589_nm": 1.72, "refractive_index_at_589_nm_by_polarisation": {"nearly perpendicular to the ab plane": 1.68, "along b": 1.7, "at 9° from a": 1.79}, "birefringence_at_long_wavelengths": 0.11, "birefringence_at_589_nm": 0.116, "abbe_number": 49, "onset_of_direct_absorption_at_1_per_μm_eV": 3.95, "onset_above_band_gap_eV": 0.01, "onset_of_direct_absorption_at_10_per_μm_eV": 6.41, "direct_absorption_at_589_nm_per_μm": 0, "efficiency_of_an_ideal_solar_cell_0.5_μm_thick_by_direct_absorption_percent": 0.0}, "ground_state": {"method": "r²SCAN+U+rVV10", "program": "dft", "energy_above_hull_meV_per_atom": 95, "magnetic_order": "antiferromagnetic", "kind_of_order_is_decided_in_this_method": false}, "notes_on_the_results": {"notes": ["Every transition is moved up by 1.69 eV, which makes the least direct gap 3.95 eV, as in HSE06. That is also its band gap, to within 0.02 eV.", "The transition across r²SCAN+U+rVV10's least direct gap, at the zone-boundary point k = (0, 0, 0.5), is weak: its Kane energy 2|p|²/m is 0.02 eV, as a mean over polarisations. No transition at that point up to 3.0 eV higher has a mean Kane energy of 1 eV.", "Some polarisation reaches 1 per μm at 3.95 eV, but from 4.27 to 4.69 eV none does, and only at 5.24 eV do they all. The first polarisation lies along b and the last at 3° from a, 90° apart. In between, the strongest absorption falls back to 0.00 per μm, at 4.47 eV.", "Up to 11 eV, the mean ε₂, smoothed by 0.1 eV, has peaks of 2.6 at 7.7 eV and 2.5 at 8.3 eV.", "A weaker band lies below the main absorption, and the onset at 1 per μm may be either's.", "The remaining notes are on the crystal's structure and ground state.", "The magnetic order is undecided, since the lowest states are too close to rank with confidence.", "The gap depends on the order: in r²SCAN+U+rVV10 and on the same k-points, another state, with a net moment of 0.5 μB per formula unit, has a gap that is 0.09 eV narrower."]}, "run_times": {"this_property": ["HSE06 single point with band energies (64 atoms, 20 k-points, bands at 6 k-points, spin-polarised): 88 s on 32 vCPUs (AMD EPYC).", "r²SCAN+U+rVV10 single point with independent-particle optics (64 atoms, 72 k-points, 36-point k-mesh for the optics, 299 bands, k·p interpolation between the k-points, spin-polarised): 3.2 min on 16 vCPUs (AMD EPYC).", "r²SCAN+U+rVV10 single point with independent-particle optics (64 atoms, 72 k-points, 1 k-point for the optics, 101 empty bands, spin-polarised): 3.1 min on 16 vCPUs (AMD EPYC).", "Together these used 2.5 vCPU-hours."]}}